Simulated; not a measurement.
{"formula": "La3Ni8Zn3", "space_group": "Immm", "property": "Bader charges", "method": {"name": "r²SCAN, with Bader's analysis of the density", "program": "our DFT code", "known_error": "In our tests on over 100 crystals, our DFT code's and VASP's mean charges of an element differed by 0.01 e in the median, and by about 0.3 e at most, in perchlorates, where our DFT code's match a calculation with all the electrons."}, "notes": ["Sites are numbered by element in the order of the structure's list, and are given only where an element's atoms differ by 0.05 e or more.", "A Bader charge is not an oxidation state: in a salt it's usually smaller, and in an alloy it also counts how the atoms share the space.", "Our own script averages the atoms' charges, and gives any maximum of the density on a bond between two like atoms of a non-metal or metalloid to those atoms.", "Electrons between the atoms, as in an electride, count as an atom's unless the density has a maximum there."], "structure": {"cell": {"a": 4.096, "b": 9.214, "c": 12.338}, "sites": [["La", "2a", 0, 0, 0], ["La", "4i", 0, 0, 0.2929], ["Ni", "8l", 0, 0.2745, 0.1054], ["Ni", "8l", 0, 0.2922, 0.3011], ["Zn", "2d", 0.5, 0, 0.5], ["Zn", "4h", 0, 0.2248, 0.5]], "relaxed_in": "r²SCAN", "starting_structure": "a calculated one from the Alexandria database"}, "values": {"mean_charges_e": {"La": 1.37, "Ni": -0.5, "Zn": -0.05}, "charges_of_unlike_sites_e": {"Zn1": -0.09, "Zn2": -0.03}, "mean_basin_volumes_Å3": {"La": 22.0, "Ni": 15.1, "Zn": 15.2}}, "ground_state": {"method": "r²SCAN", "program": "our DFT code", "energy_above_hull_meV_per_atom": 60, "magnetic_order": "none"}, "run_times": {"this_property": ["Our DFT code, r²SCAN single point with Bader charges (14 atoms, 384 k-points): 35 s on 16 vCPUs (Intel Xeon)."]}}